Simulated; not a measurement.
{"formula": "MgCr4S8", "space_group": "R3m", "property": "relaxed structure and formation energy", "method": {"name": "r²SCAN", "program": "dft", "known_error": "On magnetic metals in our tests, it missed measured formation enthalpies by 0.08 eV per atom and volumes by 2% on average. Its competing phases and elements may have used any of our builds. Put on one zero, their energies agreed within 0.13 meV per atom in nine of ten, but about one magnetic run in fifty ended in another state."}, "notes": ["A learned potential took the relaxation's first steps, and DFT finished it. No distortion of lower symmetry was looked for, except any that an order of spins or orbitals brings, so the crystal may be unstable against one.", "The hull is built from a list of measured and predicted phases of these elements, in the same method. Most of those were relaxed by a learned potential and then loosely by DFT, which in a few left the potential's cell as it was.", "In our tests the cohesive energies of 22 transition metals missed by 0.4 eV per atom on average, and a compound carries its elements' errors in proportion.", "The states at the Fermi level are averaged over about 0.1 eV.", "A label such as Cr1 counts that element's sites, in the structure's order.", "The formation energy is relative to hcp Mg, antiferromagnetic bcc Cr and orthorhombic S₈.", "Without a U, r²SCAN can turn an insulating sulfide or selenide with moments into a metal, as r²SCAN did GaV₄S₈ in our tests, though most such metals had no gap in HSE06 either.", "r²SCAN can give a metal moments that are too large, or that the real one lacks, and can choose the wrong order."], "values": {"formation_energy_eV_per_atom": -0.979, "energy_above_hull_meV_per_atom": 94, "cohesive_energy_eV_per_atom": 4.0, "band_gap_eV": 0.0, "states_at_fermi_level_per_eV_per_atom": 0.23, "unenhanced_sommerfeld_coefficient_mJ_per_K2_per_mol_of_atoms": 0.55, "density_g_per_cm3": 3.41, "volume_Å3_per_atom": 18.31, "magnetic_order": "ferromagnetic", "kind_of_order_is_decided_in_this_method": true, "net_moment_μB_per_formula_unit": 10.0, "dimensions_of_bonding": 3, "is_polar": true, "nearest_neighbours_Å": {"Cr–S": 2.38, "Mg–S": 2.52}, "neighbours": {"Mg": "6 S (3 at 2.52 and 3 at 2.54 Å) [MgS₆ octahedron]", "Cr1 and Cr2": "6 S at 2.38 to 2.42 Å [CrS₆ octahedron, angles 83 to 94°]", "S1 and S2": "3 Cr at 2.38 Å", "S3": "3 Cr (2 at 2.38 and 1 at 2.40 Å) and 1 Mg at 2.54 Å", "S4": "3 Cr (1 at 2.39 and 2 at 2.42 Å) and 1 Mg at 2.52 Å"}, "shortest_distances_of_other_pairs_Å": {"Cr–Cr": 3.35, "Mg–Cr": 3.47}, "lowest_mixture_of_other_formulas": [{"formula": "MgCr2S4", "space_group": "Fd-3m", "share_of_atoms": 0.538, "formation_energy_eV_per_atom": -1.248, "structure_is_from": "the Materials Project"}, {"formula": "Cr2S3", "space_group": "R-3", "share_of_atoms": 0.385, "formation_energy_eV_per_atom": -1.044, "structure_is_from": "the Materials Project"}, {"formula": "S", "share_of_atoms": 0.077}], "energy_above_that_mixture_meV_per_atom": 94}, "structure": {"cell": {"a": 6.935, "c": 17.143}, "sites": [["Mg", "3a", 0, 0, 0], ["Cr", "3a", 0, 0, 0.4985], ["Cr", "9b", 0.1726, 0.8274, 0.3341], ["S", "3a", 0, 0, 0.2654], ["S", "3a", 0, 0, 0.7484], ["S", "9b", 0.1573, 0.8427, 0.585], ["S", "9b", 0.175, 0.825, 0.0809]], "relaxed_in": "r²SCAN", "before_relaxation": {"source": "a calculated one from the Materials Project", "space_group": "R3m", "cell": {"a": 6.895, "c": 17.408}, "sites": [["Mg", "3a", 0, 0, 0], ["Cr", "3a", 0, 0, 0.4973], ["Cr", "9b", 0.1751, 0.8249, 0.3336], ["S", "3a", 0, 0, 0.2671], ["S", "3a", 0, 0, 0.7487], ["S", "9b", 0.1572, 0.8428, 0.5837], ["S", "9b", 0.1762, 0.8238, 0.079]]}}, "notes_on_the_results": {"notes": ["Through its 6 S, Mg shares edges with 6 Cr, and corners with 6 Cr. Through its 6 S, Cr1 shares edges with 6 Cr, and corners with 6 Mg. Through its 6 S, Cr2 shares edges with 2 Mg and 6 Cr.", "Another structure of this formula, one from the Materials Project in space group F-43m, lies 13 meV per atom below the crystal. That structure has a formation energy of −0.992 eV per atom and 18.8 Å³ per atom, and is listed with 13 atoms in its primitive cell. On its own mesh of k-points, that structure's gap is zero in r²SCAN (a full calculation may find another magnetic order, and a gap that differs by about 1 eV).", "It has no gap, as the valence and conduction bands overlap, by at least 0.23 eV."]}, "run_times": {"relaxation_and_ground_state": ["The learned potential PET-OMat, first guess at the structure, which DFT may not use (13 atoms): 10 s on 4 vCPUs (AMD EPYC).", "r²SCAN single point, 2 runs (13 atoms): 14 s (6×6×6 k-mesh, light settings) and 15 s (50 k-points, spin-polarised) on 4 vCPUs (AMD EPYC).", "r²SCAN single point, 12 runs (spin-polarised): from 9 s (13 atoms, 6×6×6 k-mesh, light settings) to 22 s (26 atoms, 108 k-points, light settings) on 16 vCPUs (AMD EPYC), summing to 3.3 min.", "r²SCAN relaxation, 2 runs (spin-polarised, 7 steps): 22 s (13 atoms, 6×6×6 k-mesh) and 30 s (26 atoms, 108 k-points) on 16 vCPUs (AMD EPYC).", "r²SCAN single point with band energies, 4 runs (13 atoms, 392 k-points, spin-polarised): from 19 s (bands at 21 k-points) to 56 s (bands at 360 k-points) on 16 vCPUs (AMD EPYC), summing to 2.1 min.", "Together these used 1.7 vCPU-hours."]}}